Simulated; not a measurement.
{"formula": "Ba4InBi", "space_group": "C2/c", "property": "magnetic ground state among collinear orders", "method": {"name": "r²SCAN", "program": "dft", "known_error": "On metals with no moment on V to Ni or in an f shell in our tests, it told rightly whether a magnet has a net moment or is an antiferromagnet in 4 of 7, gave moments to 7 of 18 that have no magnetic order, and made weak magnets' moments several times too large. Its competing phases and elements may have used any of our builds. Put on one zero, their energies agreed within 0.13 meV per atom in nine of ten, but about one magnetic run in fifty ended in another state."}, "notes": ["The moments are spins alone, and a site's is that within a sphere whose radius is about 0.4 of its atom's shortest bond.", "A label such as Ba1 counts that element's sites, in the structure's order.", "The values with spin–orbit coupling rest on a further run, with no atom moved and the spins started along c. All the others leave it out.", "The polarisation is averaged over about 0.1 eV."], "caution": "Some of these results are doubtful; see the notes after them.", "values": {"magnetic_order": "ferromagnetic", "kind_of_order_is_decided_in_this_method": false, "net_moment_μB_per_formula_unit": 0.87, "magnetisation_T": 0.034, "site_moments_μB": {"Ba1": 0.05, "Ba2": 0.03}, "spin_polarisation_at_fermi_level_percent": 39, "with_spin_orbit": {"net_spin_moment_μB_per_formula_unit": 0.79}, "without_it_on_the_same_k_points": {"net_spin_moment_μB_per_formula_unit": 0.77}, "list_of_orders": [{"order": "parallel spins", "energy_meV_per_magnetic_atom": 0}, {"order": "no moments", "energy_meV_per_magnetic_atom": 17.3}]}, "structure": {"cell": {"a": 11.088, "b": 15.8, "c": 7.957, "beta": 122.4}, "sites": [["Ba", "8f", 0.1229, 0.179, 0.0906], ["Ba", "8f", 0.1976, 0.4414, 0.2723], ["In", "4e", 0, 0.9994, 0.25], ["Bi", "4e", 0, 0.6348, 0.25]], "relaxed_in": "r²SCAN", "starting_structure": "a calculated one from the Alexandria database"}, "ground_state": {"method": "r²SCAN", "program": "dft", "energy_above_hull_meV_per_atom": 58}, "notes_on_the_results": {"notes": ["By their coarse meshes of k-points, the list's energies can be several meV off.", "The magnetic order is undecided, since a rougher run with opposed spins, which are slight within the atomic spheres, ended near or below parallel spins and wasn't followed up. The values are for the lowest of the other states. DFT often gives a metal weak moments that the real one lacks, so this one's may not be real.", "No state is clearly lower than this one, of those found from seven collinear starts. The list's distances and energies, per Ba, are from rougher runs with fewer k-points, on the structure relaxed from parallel spins. With the two compared states relaxed and with the full k-points, the best other state lies 16.8 meV per Ba higher. Most of the moment lies outside the spheres of the atoms that count as magnetic, so these energies aren't couplings between those atoms' spins. One rougher run, whose opposed spins are slight within the atomic spheres, ended 2.0 meV per Ba above parallel spins, and isn't counted among the other states. So parallel spins may lead by less or not at all."]}}